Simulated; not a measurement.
{"formula": "La2PdAu3", "space_group": "Pmm2", "property": "plasma frequency and Fermi velocity", "method": {"name": "r²SCAN", "program": "The DFT code and BoltzTraP2 26.3.1", "known_error": "In our tests on 28 metals, its plasma frequencies missed the measured ones by 13% in the median and were mostly too high, most of all in the magnets Fe and FeSn, at 1.7 and 2.6 times the measured."}, "notes": ["BoltzTraP2 interpolated the bands from 252 irreducible k-points. The sums over the Fermi surface are at 300 K, without spin–orbit coupling. The plasma frequency is Drude's, unscreened. All electrons are taken to have one mean free path λ, which isn't calculated. Correlations that make electrons heavier are left out."], "structure": {"cell": {"a": 3.771, "b": 4.438, "c": 8.616}, "sites": [["La", "1a", 0, 0, 0], ["La", "1b", 0, 0.5, 0.4814], ["Pd", "1c", 0.5, 0, 0.3394], ["Au", "1c", 0.5, 0, 0.6509], ["Au", "1d", 0.5, 0.5, 0.1579], ["Au", "1d", 0.5, 0.5, 0.8367]], "relaxed_in": "r²SCAN", "starting_structure": "a calculated one from the Alexandria database"}, "values": {"plasma_frequency_eV": 4.32, "rms_fermi_velocity_1e5_m_per_s": 5.21, "resistivity_times_mean_free_path_1e-16_ohm_m2": 14.7, "lowest_plasma_frequency_eV": 3.76, "highest_plasma_frequency_eV": 4.77, "resistivity_times_mean_free_path_along_best_axis_1e-16_ohm_m2": 12.4, "resistivity_times_mean_free_path_along_worst_axis_1e-16_ohm_m2": 18.9}, "ground_state": {"method": "r²SCAN", "program": "dft", "energy_above_hull_meV_per_atom": 22, "magnetic_order": "none"}, "notes_on_the_results": {"notes": ["The plasma frequency is 4.77 eV along c, 4.38 along b and 3.76 along a, with a root mean square of 4.32. On their own k-mesh, these sums have 0.63 states per eV and atom at the Fermi level.", "The resistivity times λ is 12.4 × 10⁻¹⁶ Ω m² along c, 14.2 along b and 18.9 along a, with a harmonic mean of 14.7."]}, "run_times": {"this_property": ["r²SCAN single point with band energies (6 atoms, 336 k-points, bands at 100 k-points): 29 s on 4 vCPUs (AMD EPYC).", "r²SCAN single point with band energies, 2 runs (6 atoms, 336 k-points): 13 s (bands at 252 k-points) and 14 s (bands at 320 k-points) on 16 vCPUs (AMD EPYC).", "BoltzTraP2, band interpolation and Boltzmann transport, 2 runs (6 atoms, 5 bands): 6 s (100 irreducible k-points) and 6 s (252 irreducible k-points) on 4 vCPUs (AMD EPYC).", "Together these used 9.9 vCPU-minutes."]}}